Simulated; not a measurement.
{"formula": "Pd3P", "space_group": "Pnma", "property": "electron–phonon coupling and superconductivity", "method": {"name": "An attempt at harmonic phonons and their coupling to the electrons by linear response in r²SCAN, without spin–orbit coupling", "program": "dft", "known_error": "In our tests, several metals that have been made had an imaginary phonon in PBEsol, and of the 48 that didn't, three had one in r²SCAN."}, "caution": "The crystal's structure or ground state is in some doubt; see the notes after the results.", "structure": {"cell": {"a": 6.034, "b": 7.455, "c": 5.21}, "sites": [["Pd", "4c", 0.0277, 0.25, 0.1299], ["Pd", "8d", 0.1729, 0.0632, 0.6637], ["P", "4c", 0.3812, 0.25, 0.959]], "relaxed_in": "r²SCAN", "starting_structure": "a measured one from the Crystallography Open Database"}, "values": {"electron_phonon_coupling_lambda": null, "superconducting_temperature_K": null}, "ground_state": {"method": "r²SCAN", "program": "dft", "energy_above_hull_meV_per_atom": 0, "magnetic_order": "none"}, "notes_on_the_results": {"notes": ["No value is given. In r²SCAN it has an imaginary harmonic phonon, of 3.0i meV at Γ. The crystal may distort, or be held by its atoms' own motion, or the functional may be wrong. A mode this small can also come from too few k-points. In that phonon, Pd has 68% of the atoms' mean square displacement and P 32%. That displacement is 57% along c, 32% along b and 11% along a. Of the mean square motion between Pd and its nearest neighbours (P), 1% is along the bonds and the rest across them.", "The remaining notes are on the crystal's structure and ground state.", "Learned potentials relaxed some other structures of this formula and put them higher, and DFT didn't calculate them, so one may still be lower."]}, "run_times": {"this_property": ["r²SCAN single point, 2 runs (16 atoms): 11 s (54 k-points) and 41 s (420 k-points) on 4 vCPUs (Intel Xeon).", "r²SCAN relaxation (16 atoms, 160 k-points, 5 steps): 11 s on 16 vCPUs (AMD EPYC).", "r²SCAN DFPT electron–phonon coupling with its ground state, Boltzmann resistivity and Eliashberg equations, stopped early after an imaginary phonon (16 atoms, 216 k-points, 8-point q-mesh): 9.6 min on 60 vCPUs (Intel Xeon).", "Together these used 9.7 vCPU-hours."]}}